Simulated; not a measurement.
{"formula": "CuAgGa4", "space_group": "P4/mmm", "property": "surface energy and work function", "of": {"face": "(1 0 0)", "termination": "half a plane of CuGa2, with AgGa2 at 2.04 Å beneath it as cut"}, "method": {"name": "r²SCAN on a slab", "program": "dft", "known_error": "In our r²SCAN tests, work functions were 0.2 eV too low on average and up to 0.7 (37 faces of 16 crystals), and five elements' mean surface energies within 21% of measurement; compounds' are untested."}, "notes": ["The surface stress is rough: in our test on one face of a metal, it went from 0.8 to 1.9 N/m with the mesh and the thickness.", "The cut leaves half of one plane on each side, and a face that ends in a whole plane can have very different values.", "The cut breaks 15.6 Ga–Ga (2.89 Å), 7.8 Ag–Ga (2.68 Å) and 7.8 Cu–Ga (2.48 Å) bonds per nm², for the two new faces together.", "The slab is bare and stoichiometric. A learned potential (PET-OMat) chose its cut and starting positions, from which r²SCAN relaxed it. A reconstruction may have been missed, and no other thickness was tried."], "values": {"surface_energy_J_per_m2": 0.93, "work_function_eV": 4.48, "tensile_surface_stress_averaged_over_directions_N_per_m": 0.3, "outer_atoms_move_out_from_slab_middle_A": {"Cu": -0.19, "Ga": -0.19}}, "structure": {"cell": {"a": 4.081, "c": 6.299}, "sites": [["Cu", "1a", 0, 0, 0], ["Ag", "1d", 0.5, 0.5, 0.5], ["Ga", "4i", 0, 0.5, 0.2246]], "relaxed_in": "r²SCAN", "starting_structure": "a calculated one from the Alexandria database", "slab": {"atoms": 48, "thickness_A": 16.3, "surface_cell": {"a": 4.08, "b": 12.6, "gamma": 90.0}}}, "ground_state": {"method": "r²SCAN", "program": "dft", "energy_above_hull_meV_per_atom": 35, "magnetic_order": "none"}, "notes_on_the_results": {"notes": ["Another cut of this face gives 0.92 J/m², as the mean of its two sides.", "Another cut of this face gives 0.91 J/m²."]}, "run_times": {"this_property": ["The learned potential PET-OMat, first guess at the structure, which DFT may not use (6 atoms): 13 s on 4 vCPUs (AMD EPYC).", "The learned potential PET-OMat, screening and relaxations of candidate slabs, 4 runs (at most 112 atoms): from 30 s (1 face) to 4.1 min (13 faces) on 16 vCPUs, summing to 6.3 min.", "r²SCAN relaxation in a fixed cell, 5 runs (cell with vacuum): from 11 s (24 atoms, 49 k-points, 4 steps) to 48 s (30 atoms, 45 k-points, 6 steps) on 16 vCPUs (AMD EPYC), summing to 2.5 min.", "r²SCAN single point, 7 runs: from 9 s (12 atoms, 1,100 k-points) to 58 s (48 atoms, 70 k-points, cell with vacuum) on 16 vCPUs, summing to 4.5 min.", "r²SCAN single point, 2 runs (6 atoms): 31 s (2,016 k-points) and 51 s (2,128 k-points) on 4 vCPUs (AMD EPYC).", "Together these used 3.7 vCPU-hours.", "These runs were for 5 cuts of its faces together."]}}